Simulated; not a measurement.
{"formula": "InAl4Sb5", "space_group": "Imm2", "property": "point defect", "of": {"defect": "interstitial H"}, "method": {"name": "r²SCAN+rVV10 supercell at one k-point, searched from several starting structures in PBEsol, corrected for its size, and set against HSE06's band edges", "program": "VASP 6.6.1, with our DFT code for the band edges and the permittivity, and pydefect 0.10.1 for the correction", "known_error": "Hydrogen's levels were 0.07 eV from measured ones on average in eight semiconductors; formation energies were 0.5 eV off for Schottky and Frenkel pairs, nearly all in halides, and a like calculation of neutral oxygen vacancies was 0.8 eV off."}, "notes": ["Charges from +1 to −1 were calculated, in a supercell of 50 atoms whose images lie 10.8 Å apart. There, at one mean-value k-point, away from Γ, VASP relaxed eleven defect structures with PBEsol, and then, with r²SCAN+rVV10, the best at each charge that the defect held. A relaxation stops, often at its first step in the second functional, once it is predicted to gain under 4 meV more in the first or 8 meV in the second, and that gain is counted. One that runs out of steps may have up to 50 meV left. The size correction (after Kumagai and Oba) uses a static permittivity of 12.3.", "H₂ is taken as no richer than at 1000 K and 1 bar, and all else is at 0 K.", "Only its likeliest places were calculated, so a lower one may have been missed. Only the nearest neighbours are listed, so longer bonds may be left out.", "The remaining notes are on the crystal's structure and ground state.", "The gap in r²SCAN+rVV10 is typically 20 to 30% too narrow, by our tests.", "With spin–orbit coupling a gap in r²SCAN+rVV10 is usually too narrow, so it needn't be nearer the real one than the gap without."], "values": {"host_band_gap_eV": 1.6, "stable_charges": [1, -1], "transition_levels": [{"charges": "+1/-1", "above_valence_band_eV": 0.44, "below_conduction_band_eV": 1.16}], "formation_energy_with_fermi_level_at_valence_band_top_eV": {"+1": 1.46, "-1": 2.34}, "formation_energy_with_fermi_level_in_mid_gap_eV": 1.54, "growth_for_these_energies": {"favours_the_defect": "most", "chemical_potentials_from_elements_at_0_K_eV": {"H": -0.71}, "in_equilibrium_with": ["H₂ gas at 1000 K and 1 bar"]}}, "structure": {"cell": {"a": 4.401, "b": 22.021, "c": 6.23}, "sites": [["In", "2a", 0, 0, 0], ["Al", "4d", 0, 0.2021, 0.0005], ["Al", "4d", 0, 0.3975, 0.9989], ["Sb", "2b", 0, 0.5, 0.2244], ["Sb", "4d", 0, 0.1053, 0.2564], ["Sb", "4d", 0, 0.3, 0.2548]], "relaxed_in": "r²SCAN+rVV10", "starting_structure": "a calculated one, made by putting other elements into a structure from the Materials Project or the Crystallography Open Database and relaxing it with the learned potential PET-OMat"}, "ground_state": {"method": "r²SCAN+rVV10", "program": "our DFT code", "energy_above_hull_meV_per_atom": 3, "magnetic_order": "none"}, "notes_on_the_results": {"notes": ["Aligned by the mean electrostatic potential, HSE06's valence-band top lies 0.18 eV below r²SCAN+rVV10's, and its conduction-band bottom 0.15 eV above r²SCAN+rVV10's, whose gap is 1.27 eV with the supercell's settings. These values leave out spin–orbit coupling, which narrows the ground state's gap by 0.18 eV. Unless it is said below, a deep level stays put while those edges move, so its depth changes by that edge's shift.", "The level (+1/−1) takes more than one electron at once (negative U), and there the charge 0 lies 0.41 eV higher by a hydrogen-like estimate.", "At a charge of +1, it has 1 Sb at 1.76 Å and 1 In at 1.98 Å. At a charge of −1, it has 2 Al at 1.83 Å."]}, "run_times": {"this_property": ["Our DFT code, r²SCAN single point, 2 runs (10 atoms): 10 s (25 k-points) and 25 s (120 k-points) on 4 vCPUs (Intel Xeon).", "Our DFT code, r²SCAN single point with band energies, 5 runs (10 atoms): from 6 s (25 k-points, bands at 7 k-points) to 62 s (25 k-points, bands at 63 k-points) on 4 vCPUs, summing to 1.8 min.", "Our DFT code, HSE06 single point with band energies (10 atoms, 64 k-points, bands at 3 k-points): 3.0 min on 16 vCPUs (AMD EPYC).", "Our DFT code, r²SCAN DFPT Γ-point phonons, permittivity and Born charges with their ground state (10 atoms, 80 k-points, 280-point k-mesh for the density and further k-points of its own for the field's response): 2.2 min on 16 vCPUs (AMD EPYC).", "pydefect, finite-size charge corrections, 11 runs: 2 to 3 s each on 4 vCPUs (AMD EPYC), summing to 29 s.", "Its runs, timed or not, include those on the perfect crystal, and any on an element, but not those behind its hull of competing phases."]}}